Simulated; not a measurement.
{"formula": "BaVS3", "space_group": "Cmc2_1", "property": "Bader charges", "method": {"name": "r²SCAN, with Bader's analysis of the density", "program": "our DFT code", "known_error": "In our tests on over 100 crystals, our DFT code's and VASP's mean charges of an element differed by 0.01 e in the median, and by about 0.3 e at most, in perchlorates, where our DFT code's match a calculation with all the electrons."}, "notes": ["Sites are numbered by element in the order of the structure's list, and are given only where an element's atoms differ by 0.05 e or more.", "A Bader charge is not an oxidation state: in a salt it's usually smaller, and in an alloy it also counts how the atoms share the space.", "Our own script averages the atoms' charges, and gives any maximum of the density on a bond between two like atoms of a non-metal or metalloid to those atoms.", "The remaining notes are on the crystal's structure and ground state.", "r²SCAN can choose the wrong magnetic order, or give one to a crystal that really has none."], "caution": "The crystal's structure or ground state is in some doubt; see the notes after the results.", "structure": {"cell": {"a": 6.793, "b": 11.897, "c": 5.775}, "sites": [["Ba", "4a", 0, 0.165, 0], ["V", "4a", 0, 0.4596, 0.2996], ["S", "4a", 0, 0.3042, 0.4875], ["S", "8b", 0.2332, 0.4353, 1.0017]], "relaxed_in": "r²SCAN", "starting_structure": "a measured one from the Crystallography Open Database"}, "values": {"mean_charges_e": {"Ba": 1.56, "V": 1.56, "S": -1.04}, "charges_of_unlike_sites_e": {"S1": -1.0, "S2": -1.06}, "mean_basin_volumes_Å3": {"Ba": 26.7, "V": 9.2, "S": 26.9}}, "ground_state": {"method": "r²SCAN", "program": "our DFT code", "energy_above_hull_meV_per_atom": 15, "magnetic_order": "antiferromagnetic", "kind_of_order_is_decided_in_this_method": false}, "notes_on_the_results": {"notes": ["The remaining notes are on the crystal's structure and ground state.", "Its volume ends 7% larger than in the measured structure from which it began, which is beyond the usual error.", "The magnetic order is undecided, since the lowest states are too close to rank with confidence.", "The gap depends on the order: in r²SCAN and on the same k-points, another state, with a net moment of 1.0 μB per formula unit, has a gap that is 0.05 eV narrower.", "Without a U, the gap in r²SCAN of a compound with moments on an open d shell can be several times too narrow."]}, "run_times": {"this_property": ["Our DFT code, r²SCAN single point with Bader charges (20 atoms, 126 k-points, spin-polarised): 23 s on 16 vCPUs (AMD EPYC)."]}}